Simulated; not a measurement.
{"formula": "Cu2Ti3O8", "space_group": "C2/m", "property": "relaxed structure and formation energy", "method": {"name": "r²SCAN", "program": "dft", "known_error": "On oxides and halides in our tests, it missed measured formation enthalpies by 0.07 eV per atom and volumes by 1% on average. Its competing phases and elements may have used any of our builds. Put on one zero, their energies agreed within 0.13 meV per atom in nine of ten, but about one magnetic run in fifty ended in another state."}, "notes": ["A learned potential took the relaxation's first steps, and DFT finished it. No distortion of lower symmetry was looked for, except any that an order of spins or orbitals brings, so the crystal may be unstable against one.", "The hull is built from a list of measured and predicted phases of these elements, in the same method. Most of those were relaxed by a learned potential and then loosely by DFT, which in a few left the potential's cell as it was.", "In our tests the cohesive energies of 22 transition metals missed by 0.4 eV per atom on average, and a compound carries its elements' errors in proportion.", "A label such as Ti1 counts that element's sites, in the structure's order.", "The formation energy is relative to fcc Cu, ω-Ti (lower in r²SCAN than its usual form) and O₂ molecules.", "Our list of phases has no other structure of this formula, so none was compared.", "r²SCAN can choose the wrong magnetic order, or give one to a crystal that really has none."], "caution": "Some of these results are doubtful; see the notes after them.", "values": {"formation_energy_eV_per_atom": -2.448, "energy_above_hull_meV_per_atom": 92, "cohesive_energy_eV_per_atom": 5.88, "band_gap_eV": 1.16, "gap_is_direct": false, "least_direct_gap_eV": 1.28, "density_g_per_cm3": 4.7, "volume_Å3_per_atom": 10.85, "magnetic_order": "antiferromagnetic", "kind_of_order_is_decided_in_this_method": true, "net_moment_μB_per_formula_unit": 0.0, "dimensions_of_bonding": 3, "is_polar": false, "nearest_neighbours_Å": {"Ti–O": 1.87, "Cu–O": 1.99}, "neighbours": {"Cu": "5 O (2 at 1.99, 2 at 2.02 and 1 at 2.17 Å) [CuO₅ square pyramid]", "Ti1": "6 O (2 at 1.90 and 4 at 1.99 Å) [TiO₆ octahedron, angles 84 to 96°]", "Ti2": "6 O (2 at 1.87, 2 at 2.01 and 2 at 2.03 Å) [TiO₆ octahedron, angles 80 to 97°]", "O1": "3 Ti (1 at 1.90 and 2 at 2.01 Å)", "O2": "2 Ti at 1.87 Å (95° apart) and 1 Cu at 2.17 Å", "O3": "2 Cu at 1.99 and 2.02 Å and 2 Ti at 1.99 and 2.03 Å"}, "shortest_distances_of_other_pairs_Å": {"Ti–Ti": 2.75, "Cu–Ti": 2.76, "Cu–Cu": 3.02}, "lowest_mixture_of_other_formulas": [{"formula": "TiO2", "space_group": "I4_1/amd", "share_of_atoms": 0.692, "formation_energy_eV_per_atom": -3.326, "structure_is_from": "the Materials Project"}, {"formula": "CuO", "space_group": "C2/c", "share_of_atoms": 0.308, "formation_energy_eV_per_atom": -0.771, "structure_is_from": "the Materials Project"}], "energy_above_that_mixture_meV_per_atom": 92}, "structure": {"cell": {"a": 9.652, "b": 5.802, "c": 5.111, "beta": 99.85}, "sites": [["Cu", "4i", 0.2796, 0, 0.9474], ["Ti", "2a", 0, 0, 0], ["Ti", "4h", 0, 0.263, 0.5], ["O", "4i", 0.099, 0, 0.3549], ["O", "4i", 0.3956, 0, 0.62], ["O", "8j", 0.1223, 0.2313, 0.8633]], "relaxed_in": "r²SCAN", "before_relaxation": {"source": "a calculated one from the Open Quantum Materials Database", "space_group": "C2/m", "cell": {"a": 9.589, "b": 5.79, "c": 5.091, "beta": 99.71}, "sites": [["Cu", "4i", 0.2794, 0, 0.9449], ["Ti", "2a", 0, 0, 0], ["Ti", "4h", 0, 0.2621, 0.5], ["O", "4i", 0.1031, 0, 0.3567], ["O", "4i", 0.3917, 0, 0.6201], ["O", "8j", 0.1222, 0.2335, 0.863]]}}, "notes_on_the_results": {"notes": ["Through its 5 O, Cu shares edges with 2 Cu and 1 Ti, and corners with 8 Ti. Through its 6 O, Ti1 shares edges with 2 Cu and 4 Ti, and corners with 4 Cu. Through its 6 O, Ti2 shares edges with 4 Ti, and corners with 6 Cu.", "The TiO₂ in the mixture lies 14 meV per atom below its usual form, which is in space group P4_2/mnm (COD 9001681).", "The band gap is indirect, from the zone-boundary point k = (0, 0, 0.5) to a point near k = (0.98, 0.33, −0.5). The least direct gap lies at a point near k = (0, 0.55, 0.5). Here k is in the reciprocal axes of the conventional cell.", "Without a U, the gap in r²SCAN of a compound with moments on an open d shell can be several times too narrow."]}, "run_times": {"relaxation_and_ground_state": ["The learned potential PET-MAD, first guess at the structure, which DFT may not use (13 atoms): 10 s on 4 vCPUs (Intel Xeon).", "r²SCAN single point, 7 runs (13 atoms): from 4 s (135 k-points, light settings) to 20 s (135 k-points, spin-polarised, light settings) on 4 vCPUs (AMD EPYC), summing to 94 s.", "r²SCAN single point, 14 runs (spin-polarised): from 5 s (13 atoms, 6×6×6 k-mesh, light settings) to 20 s (26 atoms, 108 k-points, light settings) on 16 vCPUs (AMD EPYC), summing to 3.2 min.", "r²SCAN relaxation, 2 runs (13 atoms, spin-polarised, 6 steps): 11 s (64 k-points) and 12 s (135 k-points) on 16 vCPUs (AMD EPYC).", "r²SCAN single point with band energies, 3 runs (13 atoms, 288 k-points, spin-polarised): from 19 s (bands at 15 k-points) to 27 s (bands at 145 k-points) on 16 vCPUs (AMD EPYC), summing to 66 s.", "Together these used 82 vCPU-minutes."]}}